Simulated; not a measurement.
{"formula": "K2AuCl4", "space_group": "P4/mmm", "property": "Mössbauer parameters", "of": {"nucleus": "197Au"}, "method": {"name": "r²SCAN+rVV10", "program": "dft", "known_error": "Those of linear gold(I) were 11 to 38% too small, and those of square-planar gold(III) up to 1.9 mm/s off, most of all where the measured one is near zero. These runs use the DFT code's usual PAW data, as the ground state did."}, "notes": ["The hyperfine field rests on the calculated magnetic order, leaves out its orbital and dipolar parts, which can be as large, and isn't given as a value. It has hardly been tested at this nucleus, and may be several times off.", "Spin–orbit coupling is left out, which can move the gradients at and beside Au. In our tests it moved some heavy elements' by next to nothing, and Bi's in Bi₂Se₃ by over half.", "The gradients are those of the magnetic state, whose order, uneven filling of the orbitals or slight distortion can give a site a gradient or an asymmetry that the structure's symmetry forbids.", "The line was fitted to shifts from −1.47 to +2.45 mm/s, so one outside that range may be further off.", "The remaining notes are on the crystal's structure and ground state.", "Without a U, the gap in r²SCAN+rVV10 of a compound with moments on an open d shell can be several times too narrow.", "r²SCAN+rVV10 can choose the wrong magnetic order, or give one to a crystal that really has none."], "values": {"sites": {"Au": {"isomer_shift_mm_per_s": null, "quadrupole_splitting_mm_per_s": 2.49, "Vzz_1e21_V_per_m2": 23.4, "asymmetry": 0, "Vzz_axis": "along c", "contact_hyperfine_field_T": null}}}, "structure": {"cell": {"a": 7.154, "c": 3.945}, "sites": [["K", "2e", 0, 0.5, 0.5], ["Au", "1a", 0, 0, 0], ["Cl", "4j", 0.2405, 0.2405, 0]], "relaxed_in": "r²SCAN+rVV10", "starting_structure": "a calculated one from the Alexandria database"}, "ground_state": {"method": "r²SCAN+rVV10", "program": "dft", "energy_above_hull_meV_per_atom": 29, "magnetic_order": "antiferromagnetic"}, "notes_on_the_results": {"notes": ["The parameters are for atoms at rest. Velocities are for the γ ray of 77.3 keV. The splitting has the sign of eQVzz, for the ground level's tabulated quadrupole moment Q of +547 mb (Stone, IAEA, INDC(NDS)-0833, 2021).", "At Au the isomer shift comes out as −1.70 mm/s.", "At Au the calculation gives a contact hyperfine field of size 110.6 T.", "By Löwdin's projections in the DFT code, Au's d orbitals hold 9.48 electrons, and dxy + dx²−y² − (dxz + dyz)/2 − dz² is −0.34, with z along the axis of Vzz. These counts move charge from anions to cations, so they compare only between sites with like neighbours, and to about 0.03 electron. A positive imbalance makes Vzz more positive, but uneven p orbitals, which aren't counted, often outweigh it.", "The isomer shift is against a source in Pt, from the density at the nucleus by a straight line that is fitted to the measured shifts of 12 sites. It misses those by nearly a fifth of their range, so the shift isn't given as a value."]}, "run_times": {"this_property": ["r²SCAN+rVV10 single point with electric field gradients (14 atoms, 96 k-points, spin-polarised): 30 s on 4 vCPUs (Intel Xeon).", "r²SCAN+rVV10 single point (14 atoms, 96 k-points, spin-polarised): 24 s on 16 vCPUs (Intel Xeon).", "Together these used 8.4 vCPU-minutes."]}}